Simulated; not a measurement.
{"formula": "Ni2Rh7", "space_group": "P-31m", "property": "electric field gradients and quadrupole couplings", "method": {"name": "r²SCAN", "program": "dft", "known_error": "In our tests on 74 crystals, none a known magnet or with a U, 83 quadrupole couplings lay typically 10% from the measured ones, but small ones can be far off, and in four salts with nearly degenerate d orbitals Fe's Mössbauer splittings were mostly 1.6 to 3 times too large."}, "notes": ["The gradients are those of the magnetic state, whose order, uneven filling of the orbitals or slight distortion can give a site a gradient or an asymmetry that the structure's symmetry forbids.", "The remaining notes are on the crystal's structure and ground state.", "r²SCAN can give a metal moments that are too large, or that the real one lacks, and can choose the wrong order."], "caution": "Some of these results are doubtful; see the notes after them.", "values": {"sites": null}, "structure": {"cell": {"a": 4.605, "c": 6.469}, "sites": [["Ni", "2c", "1/3", "2/3", 0], ["Rh", "1a", 0, 0, 0], ["Rh", "6k", 0.3335, 0, 0.3275]], "relaxed_in": "r²SCAN", "starting_structure": "a calculated one from the Alexandria database"}, "ground_state": {"method": "r²SCAN", "program": "dft", "energy_above_hull_meV_per_atom": 37, "magnetic_order": "antiferromagnetic"}, "notes_on_the_results": {"notes": ["The gradients are for atoms at rest. Vzz is the tensor's principal value of largest size, in 10²¹ V/m², and η its asymmetry. C_Q is the size of eQVzz/h, for ⁶¹Ni, which has spin 3/2 and Q = +162 mb (Stone, IAEA, INDC(NDS)-0833, 2021). A site's number counts its element's sites in the structure's order. None is given as a value, since a gradient at Ni didn't settle.", "The gradient at Ni didn't settle, since its Vzz of about 0.00 changes by 0.04 on a coarser mesh of k-points.", "Vzz at other sites: Rh1 +2.13, Rh2 +1.17.", "At another element's site that isn't called unsure, a coarser mesh of k-points may change the gradient by up to a quarter, or by 0.04 × 10²¹ V/m² where it is small.", "The remaining notes are on the crystal's structure and ground state.", "The ground state leaves out spin–orbit coupling, which is strong on Rh, and can change or remove the moments, and with them the order and any gap."]}, "run_times": {"this_property": ["r²SCAN single point with electric field gradients, 2 runs (18 atoms, spin-polarised): 37 s (484 k-points) and 58 s (768 k-points) on 16 vCPUs (AMD EPYC)."]}}